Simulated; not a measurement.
{"formula": "AgPdTi2F11", "space_group": "C2/m", "property": "Raman spectrum", "method": {"name": "harmonic modes at Γ, from force constants by displacements in r²SCAN, and Raman tensors by perturbation theory in PBEsol, with Placzek's formula for a powder's areas at 532 nm and 300 K, off resonance", "program": "The DFT code, with our own scripts for the modes, their symmetries and their areas", "known_error": "In our tests on 11 magnets with a gap, ten of them with a U, half of 62 measured Raman lines were met within 1.2%, and nine in ten within 3.8%."}, "notes": ["Strongest means of largest area. Widths aren't calculated, and a narrow line may stand taller.", "At third order the DFT code takes a magnet only in a GGA without a U, whose gap is usually far too narrow, and the response may then be several times too large. So the lines' areas, the permittivity and any longitudinal frequency are unsettled, and nothing that rests on them counts as a value.", "A mode whose frequency is imaginary or zero has no Raman strength.", "Only a few kinds of bond are examined in naming a mode's motion, so it may also stretch others.", "The magnetic order has less symmetry than the atoms, and the modes are averaged over its domains, so any splitting that it causes is left out.", "Scattering by magnons is left out.", "A negative frequency is an imaginary one.", "The remaining notes are on the crystal's structure and ground state.", "r²SCAN can choose the wrong magnetic order, or give one to a crystal that really has none."], "caution": "Some of these results are doubtful; see the notes after them.", "values": {"lines_allowed_by_symmetry": 18, "strongest_line_cm-1": null, "strongest_line_percent_of_area": null, "strongest_line_efficiency_1e-9_per_cm_per_sr": null, "total_efficiency_1e-9_per_cm_per_sr": null, "lines": [{"frequency_cm-1": -25, "symmetry": "Bg", "area_percent_of_strongest": null, "kinetic_energy_and_motion": "F 100%"}, {"frequency_cm-1": 84, "symmetry": "Ag", "area_percent_of_strongest": null, "kinetic_energy_and_motion": "F 91%"}, {"frequency_cm-1": 108, "symmetry": "Bg", "area_percent_of_strongest": null, "kinetic_energy_and_motion": "F 99%"}, {"frequency_cm-1": 144, "symmetry": "Bg", "area_percent_of_strongest": null, "kinetic_energy_and_motion": "F 96%"}, {"frequency_cm-1": 159, "symmetry": "Ag", "area_percent_of_strongest": null, "kinetic_energy_and_motion": "F 96%"}, {"frequency_cm-1": 192, "symmetry": "Ag", "area_percent_of_strongest": null, "kinetic_energy_and_motion": "F 97%"}, {"frequency_cm-1": 235, "symmetry": "Bg", "area_percent_of_strongest": null, "kinetic_energy_and_motion": "F 96%"}, {"frequency_cm-1": 246, "symmetry": "Bg", "area_percent_of_strongest": null, "kinetic_energy_and_motion": "F 60%, Ti 40%"}, {"frequency_cm-1": 265, "symmetry": "Ag", "area_percent_of_strongest": null, "kinetic_energy_and_motion": "F 62%, Ti 38%"}, {"frequency_cm-1": 271, "symmetry": "Bg", "area_percent_of_strongest": null, "kinetic_energy_and_motion": "F 92%"}, {"frequency_cm-1": 292, "symmetry": "Ag", "area_percent_of_strongest": null, "kinetic_energy_and_motion": "F 87%"}, {"frequency_cm-1": 395, "symmetry": "Ag", "area_percent_of_strongest": null, "kinetic_energy_and_motion": "Ti 65%, F 35%; stretches Ti–F"}, {"frequency_cm-1": 397, "symmetry": "Bg", "area_percent_of_strongest": null, "kinetic_energy_and_motion": "F 66%, Ti 34%; stretches Ti–F"}, {"frequency_cm-1": 474, "symmetry": "Ag", "area_percent_of_strongest": null, "kinetic_energy_and_motion": "F 78%, Ti 22%; stretches Ti–F"}, {"frequency_cm-1": 486, "symmetry": "Bg", "area_percent_of_strongest": null, "kinetic_energy_and_motion": "F 92%; stretches Ti–F"}, {"frequency_cm-1": 568, "symmetry": "Ag", "area_percent_of_strongest": null, "kinetic_energy_and_motion": "F 94%; stretches Ti–F"}, {"frequency_cm-1": 599, "symmetry": "Ag", "area_percent_of_strongest": null, "kinetic_energy_and_motion": "F 95%; stretches Ti–F"}, {"frequency_cm-1": 655, "symmetry": "Ag", "area_percent_of_strongest": null, "kinetic_energy_and_motion": "F 65%, Ti 35%; stretches Ti–F"}], "optical_modes_by_where_symmetry_allows_them": {"Raman": "10Ag + 8Bg", "infrared": "9Au + 15Bu"}, "mean_electronic_permittivity_in_PBEsol": null}, "structure": {"cell": {"a": 9.153, "b": 6.783, "c": 7.443, "beta": 116.29}, "sites": [["Ag", "2a", 0, 0, 0], ["Pd", "2c", 0, 0, 0.5], ["Ti", "4i", 0.493, 0, 0.7641], ["F", "2d", 0, 0.5, 0.5], ["F", "4g", 0, 0.3392, 0], ["F", "4i", 0.2651, 0, 0.6575], ["F", "4i", 0.288, 0, 0.1107], ["F", "8j", 0.0178, 0.2236, 0.3043]], "relaxed_in": "r²SCAN", "starting_structure": "a calculated one from the Open Quantum Materials Database"}, "ground_state": {"method": "r²SCAN", "program": "dft", "energy_above_hull_meV_per_atom": 31, "magnetic_order": "antiferromagnetic"}, "notes_on_the_results": {"notes": ["Those differ slightly, which adds to the error of any difference between the runs, and can by itself fail a check.", "By the unsettled areas, the line of largest area above 50 cm⁻¹, at 655 cm⁻¹ and of symmetry Ag, has an efficiency of 106607 × 10⁻⁹ per cm and steradian, and 46% of the area of all the lines above 50 cm⁻¹. Together, they have 231719 × 10⁻⁹ per cm and steradian.", "In the vibration at 655 cm⁻¹, with the largest move of an atom taken as 0.1 Å, the first-order changes of length include −0.06 to +0.15 Å for Ti–F (1.80 to 2.04 Å long, and changing most at 1.80), +0.01 to +0.02 Å for Pd–F (2.16 to 2.18 Å long) and −0.10 to −0.01 Å for Ag–F (2.30 to 2.67 Å long, and changing most at 2.39).", "For the three strongest lines by the unsettled areas, the sites with at least 15% of the kinetic energy are: F4 (58%) and Ti (35%) in the Ag line at 655 cm⁻¹; F3 (50%) and F5 (36%) in the Ag line at 599 cm⁻¹; F5 (58%) and F3 (28%) in the Ag line at 84 cm⁻¹. An element's sites are numbered in the structure's order.", "With a least direct gap of only 0.66 eV in PBEsol, the Raman strengths are rough, and in our test a gap of 1.2 eV gave ZnO the wrong strongest line. They grow fast as a gap narrows, so any error in the gap shows in them, and a laser of 2.33 eV that is near the real gap, or above it, gives other strengths, by resonance.", "The lowest frequency is too near zero to tell whether the crystal would distort, since for such a vibration a real one under 29 cm⁻¹ can't be told from an imaginary one.", "Its harmonic spectrum, by frozen waves, has a mode of 25i cm⁻¹ at Γ, so the crystal may distort at 0 K, and all of this is for the undistorted structure.", "The remaining notes are on the crystal's structure and ground state.", "Without a U, the gap in r²SCAN of a compound with moments on an open d shell can be several times too narrow."]}, "run_times": {"this_property": ["r²SCAN finite-difference Γ-point phonons with their ground state (30 atoms, 60 k-points, spin-polarised): 51 min on 16 vCPUs (Intel Xeon).", "r²SCAN finite-difference Γ-point phonons with their ground state (30 atoms, 240 k-points, spin-polarised): 3.5 h on 16 vCPUs (AMD EPYC).", "PBEsol single point, 2 runs (30 atoms, spin-polarised): 11 s (24 k-points) and 59 s (112 k-points) on 16 vCPUs (Intel Xeon).", "PBEsol DFPT Raman tensors and χ⁽²⁾ with their ground state (30 atoms, 36 k-points, 144-point k-mesh for the field's response in a reduced basis, spin-polarised): 96 min on 32 vCPUs (AMD EPYC).", "PBEsol single point with band energies, 2 runs (30 atoms, 112 k-points, spin-polarised): 84 s (bands at 82 k-points) and 1.9 min (bands at 184 k-points) on 16 vCPUs (Intel Xeon).", "Together these used 122 vCPU-hours."]}}